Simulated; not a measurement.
{"formula": "VCo2Pt2", "space_group": "Cmcm", "property": "orbital make-up of the electronic states", "method": {"name": "r²SCAN, with Löwdin's projections of the states", "program": "our DFT code", "known_error": "In our tests on 61 crystals, our DFT code and VASP agreed within 0.05 eV on a centre and 1 point on a share nine times in ten, but another choice of orbitals often changes a share by 10 to 60% of itself, and typically moves a centre by 0.1 eV, or by 0.3 for an early metal's d and 0.7 for a metal's p."}, "notes": ["Our DFT code projects the states on free atoms' orbitals, made orthogonal by Löwdin's method, and our own script averages over energy, so counts and shares are approximate.", "A shell's centre is the mean energy of the middle 80% of its filled states, over all its element's atoms, and its marks are the means around their 10% and 90% points. Its count includes its share of the bonds, so a formally empty shell has one too.", "Energies are from the Fermi level, and states are counted down to −12 eV, or −17 for V 3d. A shell may have gaps between its marks, so its centre is a mean and needn't be a level. Weight in a distant band can pull a mark far out, and the centre too.", "Densities of states are of both spins, and are converged to about 5%, except beside narrow peaks and in dips. Those at the Fermi level are averaged over about 0.1 eV, so beside a steep edge they take in its tail.", "The rest of the states lies in shells that aren't named, such as most elements' outer s, or in no orbital, as between the atoms. Most metals' empty p shells aren't projected on, so their neighbours' counts and shares take in part of that weight.", "These states are calculated without spin–orbit coupling, which would split Pt 5d.", "The remaining notes are on the crystal's structure and ground state.", "r²SCAN puts the magnetic metals Cr, Fe and Co too low in energy beside many of their compounds, so one that has been made can seem unstable, most of all where that element is among its competing phases.", "r²SCAN can give a metal moments that are too large, or that the real one lacks, and can choose the wrong order."], "structure": {"cell": {"a": 3.784, "b": 18.505, "c": 3.768}, "sites": [["V", "4c", 0, 0.147, 0.25], ["Co", "4c", 0, 0.3543, 0.25], ["Co", "4c", 0, 0.553, 0.25], ["Pt", "4c", 0, 0.7491, 0.25], ["Pt", "4c", 0, 0.9475, 0.25]], "relaxed_in": "r²SCAN", "starting_structure": "a calculated one from the Alexandria database"}, "values": {"filled_shells": {"V 3d": {"electrons_per_atom": 3.8, "centre_eV": -2.52, "lower_mark_eV": -5.6, "upper_mark_eV": -0.5}, "Co 3d": {"electrons_per_atom": 7.7, "centre_eV": -2.57, "lower_mark_eV": -4.9, "upper_mark_eV": -0.8}, "Pt 5d": {"electrons_per_atom": 9.0, "centre_eV": -4.16, "lower_mark_eV": -6.2, "upper_mark_eV": -1.6}}, "states_at_the_fermi_level_per_eV_per_atom": 0.63, "mean_states_per_eV_per_atom_in_ranges_from_the_fermi_level": {"−1.5 to 0 eV": 0.99, "−0.3 to 0 eV": 0.62, "0 to 0.3 eV": 0.69, "0 to 1.5 eV": 1.14}, "shares_at_the_fermi_level_percent": {"Co 3d": 39, "V 3d": 34, "Pt 5d": 15, "the rest": 12}, "states_at_the_fermi_level_per_eV_per_atom_of_its_element": {"V 3d": 1.06, "Co 3d": 0.62, "Pt 5d": 0.24}}, "ground_state": {"method": "r²SCAN", "program": "our DFT code", "energy_above_hull_meV_per_atom": 57, "magnetic_order": "ferrimagnetic"}, "notes_on_the_results": {"notes": ["Within 1.5 eV of the Fermi level the density of states, per eV and atom and averaged over about 0.1 eV, is highest (1.61) at the lower end of that range. Within 1.5 eV of the Fermi level it is lowest (0.61) at −0.10 eV."]}, "run_times": {"this_property": ["Our DFT code, r²SCAN single point with density of states (10 atoms, 10×10×10 k-mesh, 5,508-point k-mesh for the density of states, spin-polarised): 4.2 min on 16 vCPUs (Intel Xeon)."]}}